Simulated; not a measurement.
{"formula": "La2MgTiO6", "space_group": "P2_1/c", "property": "point defect", "of": {"defect": "Zr on La's site"}, "method": {"name": "r²SCAN supercell at one k-point, searched from several starting structures in PBEsol, corrected for its size, and set against HSE06's band edges", "program": "VASP 6.6.1, with our DFT code for the band edges and the permittivity, our DFT code for the search for higher spins, and pydefect 0.10.1 for the correction", "known_error": "Twenty donors' levels were 0.15 eV from measured ones on average, but the seven deeper than 0.1 eV were 0.4 off and the worst 1.4; formation energies were 0.5 eV off for Schottky and Frenkel pairs, nearly all in halides, and a like calculation of neutral oxygen vacancies was 0.8 eV off."}, "notes": ["Charges from +1 to −1 were calculated, in a supercell of 80 atoms whose images lie 11.1 Å apart. There, at one mean-value k-point, away from Γ, VASP relaxed eleven defect structures with PBEsol, and then, with r²SCAN, the best at each charge that the defect held. A relaxation stops, often at its first step in the second functional, once it is predicted to gain under 4 meV more in the first or 8 meV in the second, and that gain is counted. One that runs out of steps may have up to 50 meV left. The size correction (after Kumagai and Oba) uses a static permittivity of 30 to 33 by axis.", "Where Zr has a partly filled d or f shell, its levels are less sure, since r²SCAN misplaces such a shell.", "Only the nearest neighbours are listed, so longer bonds may be left out. In such a compound of Ti, HSE06's gap may be too wide as well as too narrow, and the levels' depths err with it. The edges' error also passes into the formation energies of charged states, and of those with a shallow or localised carrier.", "The remaining notes are on the crystal's structure and ground state.", "In a wide-gap oxide of Ti, V, Nb, Ta, Mo or W, the gap in r²SCAN is typically 0 to 15% below the measured edge of absorption, by our tests."], "caution": "Some of these results are doubtful; see the notes after them.", "values": {"host_band_gap_eV": 4.94, "stable_charges": [1, 0], "further_charges_may_be_stable": true, "transition_levels": [{"charges": "+1/0", "above_valence_band_eV": 3.96, "below_conduction_band_eV": 0.98, "kind": "electron localised at the defect"}], "formation_energy_with_fermi_level_at_valence_band_top_eV": {"+1": -2.64, "0": 1.32, "-1": 6.29}, "formation_energy_with_fermi_level_in_mid_gap_eV": -0.17, "growth_for_these_energies": {"favours_the_defect": "most", "chemical_potentials_from_elements_at_0_K_eV": {"Zr": -1.71, "La": -2.54}, "in_equilibrium_with": ["solid MgO from the Materials Project", "solid TiO from the Materials Project", "solid La₅Ti₅O₁₇", "solid La₂Zr₂O₇ from the Materials Project"]}, "unpaired_electrons": {"+1": 0, "0": 1}, "capture_of_a_carrier": {"charge_before": 0, "captures": "hole", "zero_phonon_line_eV": 3.96, "relaxation_energy_eV": 0.88, "mean_phonon_energy_meV": 69, "huang_rhys_factor": 12.7, "classical_barrier_to_nonradiative_capture_eV": 2.69, "emission_peak_if_radiative_eV": 3.08, "emission_width_at_300_K_eV": 0.62}}, "structure": {"cell": {"a": 5.559, "b": 5.587, "c": 9.624, "beta": 125.19}, "sites": [["La", "4e", 0.2562, 0.032, 0.7495], ["Mg", "2a", 0, 0, 0], ["Ti", "2d", 0.5, 0, 0.5], ["O", "4e", 0.1795, 0.0172, 0.257], ["O", "4e", 0.2635, 0.7087, 0.0404], ["O", "4e", 0.3341, 0.2212, 0.0421]], "relaxed_in": "r²SCAN", "starting_structure": "a measured one from the Crystallography Open Database"}, "ground_state": {"method": "r²SCAN", "program": "our DFT code", "energy_above_hull_meV_per_atom": 0, "magnetic_order": "none"}, "notes_on_the_results": {"notes": ["Aligned by the mean electrostatic potential, HSE06's valence-band top lies 0.71 eV below r²SCAN's, and its conduction-band bottom 0.55 eV above r²SCAN's, whose gap is 3.68 eV with the supercell's settings. Unless it is said below, a deep level stays put while those edges move, so its depth changes by that edge's shift.", "At the level (+1/0) the electron is localised on a single Ti (one with 6 O neighbours). Its energy is taken from the orbital that it fills, in the distorted cell with that orbital empty, since r²SCAN would spread it out, and moves with the conduction-band bottom from r²SCAN to HSE06. It isn't known whether the defect can turn negative, since no starting structure put a second electron into the first one's distortion.", "At a charge of +1, it has 8 O at 2.12 to 2.91 Å, where La had 8 O at 2.40 to 2.80 Å. At a charge of 0 the defect has the localised electron. 81% of its orbital is on one Ti. The Ti's 6 bonds to O, of 1.93 to 2.07 Å, lengthen by between 0.03 and 0.11 Å.", "Where a closed shell's last filled and first empty orbitals lay close in energy and were at least partly localised, our DFT code relaxed it in r²SCAN both without spin and as a triplet. For the charge of −1, where they lay 0.21 eV apart, the triplet was then relaxed in VASP too, and there it lies 0.31 eV lower than the closed shell, and so takes its place. No state with opposed spins and no net moment was sought.", "At a charge of 0 the defect can capture a hole from the valence-band top, which frees 3.96 eV. The atoms then move, by 2.0 amu^½ Å in mass-weighted distance, and give 0.88 eV to phonons, so the emission peaks at 3.08 eV. Of that relaxation, 0.33 eV is the correction for the cell's size, mostly for the ions' polarisation beyond it. The motion and its forces are only those within the cell. By the forces that set off that motion, the phonons' mean energy is 69 meV, and so the Huang–Rhys factor is 13. That makes the band 0.58 eV wide at half its height in the cold, and 0.62 eV at 300 K. The two states' parabolas cross 2.7 eV up, which is the classical barrier to capture without light. Any error in HSE06's gap passes into these energies. Stiff modes rule the phonons' mean energy, so the Huang–Rhys factor is a lower bound. This isn't the light of a transition within Zr's own d or f shells, which wasn't calculated. The hole is taken from its band's edge, though by this method it first traps itself in this crystal, by 0.38 eV, which would lower the zero-phonon line by as much. In our tests in GaN, this method's emission peaks were 0.15 to 0.9 eV too low.", "By this method an electron also traps itself in the perfect crystal, by 0.62 eV, so no more than the rest of its depth binds it to the defect.", "O₂ is taken as no richer than at 1000 K and 1 bar, and all else is at 0 K. With the Fermi level less than 2.64 eV above the valence-band top its energy is below zero, so it would form until it had pushed the Fermi level back."]}, "run_times": {"this_property": ["Our DFT code, r²SCAN single point (20 atoms, 36 k-points): 18 s on 4 vCPUs (AMD EPYC).", "Our DFT code, HSE06 single point with band energies (20 atoms, 24 k-points, bands at 3 k-points): 62 s on 16 vCPUs (AMD EPYC).", "Our DFT code, r²SCAN single point with band energies (20 atoms, 72 k-points, bands at 4 k-points): 31 s on 4 vCPUs (AMD EPYC).", "Our DFT code, r²SCAN DFPT Γ-point phonons, permittivity and Born charges with their ground state (20 atoms, 36 k-points, further k-points of its own for the field's response): 52 s on 16 vCPUs (AMD EPYC).", "pydefect, finite-size charge corrections, 20 runs: 2 to 4 s each on 4 vCPUs (AMD EPYC), summing to 60 s.", "Our DFT code, r²SCAN relaxation of a supercell's atoms, to compare its spins, 2 runs (80 atoms, 1 k-point): 88 s (2 steps) and 13 min (spin-polarised, 11 steps) on 4 vCPUs (Intel Xeon).", "Its runs, timed or not, include those on the perfect crystal, and any on an element, but not those behind its hull of competing phases."]}}